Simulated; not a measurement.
{"property": "core-level binding energies and their shifts (XPS)", "surface": "hydroxylated monoclinic HfO₂(-111), with 2.3 terminal OH and 2.3 bridging OH per nm²", "species": "Ru(EtCp)(dmpd) ((2,4-dimethylpentadienyl)(ethylcyclopentadienyl)ruthenium), adsorbed whole. 1 of its C is bonded to 1 Hf of the surface.", "structure_from": "r²SCAN+rVV10 in our DFT code relaxed it, after a search with a learned potential. It's the lowest structure found in which the adsorbate stays whole, and its reactions, which may lead lower, weren't searched for. In that functional it lies at -1.21 eV from the clean slab and the free adsorbate.", "series": ["Core levels after adsorption of compounds of Ru on hydroxylated monoclinic HfO₂(-111), with 2.3 terminal OH and 2.3 bridging OH per nm², changing the ligands", "Core levels after adsorption of Ru(EtCp)(dmpd) on hydroxylated crystalline oxides, changing the oxide", "Core levels after adsorption of Ru(EtCp)(dmpd) on the metals, nitrides and oxides that meet in selective deposition, changing the surface"], "slab": "The slab was cut from the bulk crystal, with 3 trilayers, of which the lowest is held. Water was split on it, at places that were sought with the learned potential PET-MAD and ranked in r²SCAN+rVV10. Its back has the same ending, which is held too. Here its cell has 32 H, 78 O, 36 Hf, Ru and 14 C in all, on 1.31 nm², which makes 0.76 of the added species per nm². A terminal OH can lean over to bridge two Hf at almost no change of energy, so an adsorbate can move it. On the like face of ZrO₂ every OH is bridging.", "definition": "A binding energy is the energy that takes one electron out of that atom's core shell, with the other electrons relaxed and the nuclei held, as in the main line of an X-ray photoelectron spectrum (XPS). It counts from the clean face's vacuum level, with the substrate's own lines held where they are on the clean face, as spectra are aligned in practice. A measured spectrum counts from the sample's Fermi level, and so lies several eV lower, so it's the distances between the lines here, the substrate's included, that compare with one. A shift is this line less the other, so that a positive one is a higher binding energy. Its initial-state part is the change in the depth of the shell's Kohn–Sham level without a hole, and its final-state part is the rest, which is negative where the hole is better screened. Satellites, multiplets and vibrations are left out.", "method": "Plane-wave PAW DFT in VASP 6.6.1, in r²SCAN, HSE06 and PBEsol, all on that one structure, with a cutoff of 450 eV, real-space projectors, Gaussian smearing of 0.05 eV, the Γ point, and the Coulomb kernel cut off across the vacuum. The PAW files are H, O, Hf_sv_GW, Ru and C. Each energy is the difference of two self-consistent total energies, with and without the hole (ΔSCF). The hole is spherical and has no spin, and the rest of the core is frozen. The runs have no spin. The electron leaves the slab. Our own classical correction turns the thin slab, with a hole in every cell, into a thick solid with one hole. It treats the hole as a charge in a layered dielectric (after Komsa and Pasquarello, Phys. Rev. Lett. 110, 095505, 2013), whose permittivity is the slab's own answer to a field in r²SCAN. With a hole the bands' fillings are held, with few or no empty bands, so VASP's warnings of too few bands and of their order are expected. The energy is minimised until a step gains under 3 meV, or for at most 16 steps (twice, if those still gain over 30), in PBEsol from the ground state's orbitals, and then in each other functional from the last one's. That aims at the state which grows out of the ground state, though where the hole pulls an empty level down, electrons can drift into it. Charges are Bader's, from critic2, and count the hole's own. They're only a rough guide to a shift, since a hole makes its atom's basin swell, and the border between two atoms of one element moves easily. So a species' gain of Bader electrons overstates what the hole draws from the slab, most of all where its atom is bonded to the surface. A bond here is a distance within about 0.4 Å of the sum of two covalent radii.", "scale": "The calculation gives only differences, so each functional is made to match one measured line of each element, which no shift depends on: Ru 3d5/2 at 280 eV from the Fermi level in ruthenium (as given by the X-Ray Data Booklet), with HSE06 made to match r²SCAN on RuCp2 gas instead; C 1s at 290.84 eV in CH4 gas (as given by Wang and Chong, 2025); Hf 4f7/2 at 14.2 eV from the Fermi level in hafnium (as given by the X-Ray Data Booklet), with HSE06 made to match r²SCAN on HfCl4 gas instead; O 1s at 539.9 eV in H2O gas (as given by Ozaki et al., 2016). ", "known_errors": "Our lab check was on OH, water and small molecules on oxides, half of them on TiO₂. r²SCAN missed 14 measured shifts between two lines of one element in one sample by 0.30 eV on average, or 11% of their mean size (HSE06 by 0.31 eV and PBEsol by 0.29 eV), and by 1.1 at most, and had the right sign in 14 of the 14 of 0.2 eV or more. It missed 4 distances between lines of unlike elements by 0.34 eV on average, or 0.16% (HSE06 by 0.26 eV and PBEsol by 0.53 eV), and by 0.5 at most. That met our own marks. It had no case like this one, with such a species on this sort of substrate, so these values' errors may be larger. A transition metal's own line in a compound is less sure: r²SCAN missed 6 measured shifts of Ti, Cr, Fe and Co between gases by 0.45 eV on average, or 18% (HSE06 by 0.30 eV). The scale of Ru and Hf is set in a metallic crystal, and carries over to other materials less well. On such scales r²SCAN's binding energies of gases were off from measurements by -0.1 to +0.1 eV for Sn, -1.2 to -0.3 eV for Ti, -1.1 to -0.3 eV for Cr, +0.3 to +0.4 eV for Fe and +0.2 to +0.9 eV for Co (at most 0.3%), and no other element was tested. A distance between such a line and another element's has that error too, and shifts between like compounds should be surer. On the molecules by which we chose the PAW files, r²SCAN's shifts differed on average from those of all-electron PySCF, whose whole core relaxes, by 0.34 eV for Ru (5%; 3 molecules; 0.07 eV in the final-state part alone), 0.05 eV for C (1%; 10 molecules; 0.03 eV in the final-state part alone), 0.04 eV for Hf (2%; 3 molecules; 0.25 eV in the final-state part alone) and 0.03 eV for O (2%; 8 molecules; 0.05 eV in the final-state part alone). In tests on a few insulators and semiconductors, a line moved by 0.03 eV on average and 0.16 at most with the holes twice as far apart, at the same coverage (21 holes, in PBEsol); by 0.03 eV on average and 0.10 at most with a thicker slab (9 holes, in PBEsol); by 0.01 eV on average and 0.08 at most with a finer k-mesh (15 holes, in PBEsol); by 0.03 eV on average and 0.13 at most with a cutoff of 600 eV and exact projectors (9 holes, in r²SCAN). Between our thin slabs of one compound, the distance of the substrate's own lines from each other varies by up to about 0.4 eV (0.7 in SrTiO₃). No shift of a surface species from a free molecule was checked against measurements, and such a one also has the error of the face's vacuum level. The lines are for this coverage, and include the field of the species in the other cells. In three PBEsol tests outside metals, a quarter of the coverage moved a line by 0.14 to 0.37 eV, or 14 to 27% of the species' change to the vacuum level. A line also depends on its structure: bonds 0.02 Å shorter moved one molecule's Hf 4f by 0.22 eV.", "substrate": {"about": "Its own lines are of a hole on one atom near the clean slab's middle, which is only 5 Å under its outermost atoms, moved by their initial-state shifts to the mean of that element's atoms there.", "binding_energy_eV": {"Hf 4f7/2": {"r²SCAN": 21.33, "HSE06": 21.31, "PBEsol": 20.97}, "O 1s": {"r²SCAN": 535.2, "HSE06": 535.2, "PBEsol": 535.35}}, "standard_deviation_of_those_atoms'_levels_in_r²SCAN_eV": {"Hf": 0.05, "O": 0.21}, "electronic_permittivity_in_the_slab's_middle_in_r²SCAN": 4.5, "change_of_the_vacuum_level_from_the_clean_face's_in_r²SCAN_eV": -0.77}, "lines": [{"line": "Ru 3d5/2", "atom": "Ru1", "which_is": "Ru in Ru(EtCp)(dmpd), bonded to 10 C", "atoms_like_it_with_itself": 1, "bond_lengths_ang": {"C": "2.15 to 2.26"}, "height_over_the_clean_face's_outermost_heavy_atom_ang": 2.9, "binding_energy_eV": {"r²SCAN": 285.62, "HSE06": 285.64, "PBEsol": 285.49}, "shifts": [{"from": "free Ru(EtCp)(dmpd)'s Ru bonded to 10 C", "eV": {"r²SCAN": 0.01, "HSE06": 0.03, "PBEsol": -0.05}, "initial-state_part_in_r²SCAN_eV": 0.86, "final-state_part_in_r²SCAN_eV": -0.85}], "in_r²SCAN": {"bader_charge_without_and_with_the_hole_e": [0.64, 0.37], "species'_gain_of_bader_electrons_with_the_hole": 0.11, "correction_for_the_hole's_images_already_included_eV": 3.02}}, {"line": "C 1s", "atom": "C2", "which_is": "C in Ru(EtCp)(dmpd), bonded to 2 H, C and Ru, and to Hf of the surface", "atoms_like_it_with_itself": 1, "bond_lengths_ang": {"H": [1.08, 1.08], "C": [1.43], "Ru": [2.15], "surface Hf": [2.84]}, "height_over_the_clean_face's_outermost_heavy_atom_ang": 1.0, "binding_energy_eV": {"r²SCAN": 288.88, "HSE06": 288.94, "PBEsol": 288.97}, "shifts": [{"from": "free Ru(EtCp)(dmpd)'s C bonded to 2 H, C and Ru", "eV": {"r²SCAN": -0.15, "HSE06": -0.13, "PBEsol": -0.21}, "initial-state_part_in_r²SCAN_eV": 0.93, "final-state_part_in_r²SCAN_eV": -1.08}], "in_r²SCAN": {"bader_charge_without_and_with_the_hole_e": [-0.24, -1.27], "species'_gain_of_bader_electrons_with_the_hole": 0.12, "correction_for_the_hole's_images_already_included_eV": 2.91}}, {"line": "C 1s", "atom": "C3", "which_is": "C in Ru(EtCp)(dmpd), bonded to 3 C and Ru", "atoms_like_it_with_itself": 3, "bond_lengths_ang": {"C": [1.43, 1.43, 1.5], "Ru": [2.16]}, "height_over_the_clean_face's_outermost_heavy_atom_ang": 2.9, "binding_energy_eV": {"r²SCAN": 290.19, "HSE06": 290.31, "PBEsol": 290.27}, "shifts": [{"from": "free Ru(EtCp)(dmpd)'s C bonded to 3 C and Ru (the mean of 3 such atoms, at 290.18 eV in r²SCAN, which lie from 290.13 to 290.21)", "eV": {"r²SCAN": 0.01, "HSE06": 0.02, "PBEsol": -0.06}, "initial-state_part_in_r²SCAN_eV": 0.82, "final-state_part_in_r²SCAN_eV": -0.81}], "in_r²SCAN": {"bader_charge_without_and_with_the_hole_e": [-0.1, -1.19], "species'_gain_of_bader_electrons_with_the_hole": 0.09, "range_of_the_like_atoms'_initial-state_shifts_from_this_one_eV": [-0.02, 0.16], "correction_for_the_hole's_images_already_included_eV": 3.04}}, {"line": "C 1s", "atom": "C4", "which_is": "C in Ru(EtCp)(dmpd), bonded to 2 H, C and Ru", "atoms_like_it_with_itself": 1, "bond_lengths_ang": {"H": [1.08, 1.09], "C": [1.43], "Ru": [2.18]}, "height_over_the_clean_face's_outermost_heavy_atom_ang": 2.0, "binding_energy_eV": {"r²SCAN": 288.9, "HSE06": 288.96, "PBEsol": 288.99}, "shifts": [{"from": "free Ru(EtCp)(dmpd)'s C bonded to 2 H, C and Ru", "eV": {"r²SCAN": -0.13, "HSE06": -0.11, "PBEsol": -0.18}, "initial-state_part_in_r²SCAN_eV": 0.8, "final-state_part_in_r²SCAN_eV": -0.93}], "in_r²SCAN": {"bader_charge_without_and_with_the_hole_e": [-0.13, -1.2], "species'_gain_of_bader_electrons_with_the_hole": 0.09, "correction_for_the_hole's_images_already_included_eV": 2.98}}, {"line": "C 1s", "atom": "C5", "which_is": "C in Ru(EtCp)(dmpd), bonded to H, 2 C and Ru", "atoms_like_it_with_itself": 5, "bond_lengths_ang": {"H": [1.08], "C": [1.43, 1.44], "Ru": [2.17]}, "height_over_the_clean_face's_outermost_heavy_atom_ang": 4.4, "binding_energy_eV": {"r²SCAN": 289.87, "HSE06": 289.97, "PBEsol": 289.94}, "shifts": [{"from": "free Ru(EtCp)(dmpd)'s C bonded to H, 2 C and Ru (the mean of 5 such atoms, at 289.87 eV in r²SCAN, which lie from 289.78 to 289.97)", "eV": {"r²SCAN": 0.0, "HSE06": 0.01, "PBEsol": -0.06}, "initial-state_part_in_r²SCAN_eV": 0.76, "final-state_part_in_r²SCAN_eV": -0.76}], "in_r²SCAN": {"bader_charge_without_and_with_the_hole_e": [-0.16, -1.22], "species'_gain_of_bader_electrons_with_the_hole": 0.09, "range_of_the_like_atoms'_initial-state_shifts_from_this_one_eV": [-0.07, 0.15], "correction_for_the_hole's_images_already_included_eV": 3.1}}, {"line": "C 1s", "atom": "C6", "which_is": "C in Ru(EtCp)(dmpd), bonded to 3 H and C", "atoms_like_it_with_itself": 3, "bond_lengths_ang": {"H": [1.09, 1.09, 1.1], "C": [1.5]}, "height_over_the_clean_face's_outermost_heavy_atom_ang": 2.1, "binding_energy_eV": {"r²SCAN": 290.0, "HSE06": 290.05, "PBEsol": 289.94}, "shifts": [{"from": "free Ru(EtCp)(dmpd)'s C bonded to 3 H and C (the mean of 3 such atoms, at 290.25 eV in r²SCAN)", "eV": {"r²SCAN": -0.25, "HSE06": -0.23, "PBEsol": -0.32}, "initial-state_part_in_r²SCAN_eV": 0.7, "final-state_part_in_r²SCAN_eV": -0.95}], "in_r²SCAN": {"bader_charge_without_and_with_the_hole_e": [0.01, -1.09], "species'_gain_of_bader_electrons_with_the_hole": 0.07, "range_of_the_like_atoms'_initial-state_shifts_from_this_one_eV": [-0.11, 0.09], "correction_for_the_hole's_images_already_included_eV": 2.96}}, {"line": "C 1s", "atom": "C7", "which_is": "C in Ru(EtCp)(dmpd), bonded to 2 H and 2 C", "atoms_like_it_with_itself": 1, "bond_lengths_ang": {"H": [1.09, 1.1], "C": [1.5, 1.53]}, "height_over_the_clean_face's_outermost_heavy_atom_ang": 2.1, "binding_energy_eV": {"r²SCAN": 290.13, "HSE06": 290.17, "PBEsol": 290.12}, "shifts": [{"from": "free Ru(EtCp)(dmpd)'s C bonded to 2 H and 2 C", "eV": {"r²SCAN": -0.37, "HSE06": -0.36, "PBEsol": -0.43}, "initial-state_part_in_r²SCAN_eV": 0.59, "final-state_part_in_r²SCAN_eV": -0.96}], "in_r²SCAN": {"bader_charge_without_and_with_the_hole_e": [0.03, -1.07], "species'_gain_of_bader_electrons_with_the_hole": 0.09, "correction_for_the_hole's_images_already_included_eV": 2.93}}, {"line": "Hf 4f7/2", "atom": "Hf8", "which_is": "surface Hf bonded to 6 O, and to C of the species", "atoms_like_it_with_itself": 1, "bond_lengths_ang": {"O": [2.02, 2.04, 2.13, 2.14, 2.2, 2.24], "species C": [2.84]}, "height_over_the_clean_face's_outermost_heavy_atom_ang": -1.6, "doubt": "Its energy was slow to settle, probably as electrons drifted into a level that the hole pulls down. So every functional's value may include some or all of that transfer, and a measured line may be split, or lie higher. ", "binding_energy_eV": {"r²SCAN": 21.48, "HSE06": 21.52, "PBEsol": 21.12}, "shifts": [{"from": "the substrate's own line", "eV": {"r²SCAN": 0.15, "HSE06": 0.22, "PBEsol": 0.15}, "initial-state_part_in_r²SCAN_eV": 0.21, "final-state_part_in_r²SCAN_eV": -0.06}], "in_r²SCAN": {"bader_charge_without_and_with_the_hole_e": [2.64, 2.74], "correction_for_the_hole's_images_already_included_eV": 2.62}}], "agreement_of_the_functionals": {"shifts_whose_sign_they_agree_on": 5, "shifts_whose_sign_they_disagree_on": 0, "other_shifts_within_0.1_eV_of_zero_in_one_or_more": 3, "their_mean_span": "0.08 eV, or 58% of the shifts' mean size"}, "clean_face's_top_atoms'_binding_energies_in_r²SCAN_eV": ["Hf bonded to 7 O, 1.9 Å deep: 21.28", "Hf bonded to 7 O, 2.2 Å deep: 21.59", "Hf bonded to 6 O, 1.9 Å deep: 21.52"], "structure": {"about": "In Å, with z along the outward normal. The atoms with lines are numbered, and the rest of the species and the slab's nearest atoms follow.", "cell_ang": [[11.87, 0.0, 0.0], [-4.945, 11.033, 0.0], [0.0, 0.0, 27.0]], "atoms": ["Ru1 0.00 0.00 0.00", "C2 0.43 0.83 -1.93", "C3 1.92 -0.97 -0.02", "C4 1.06 -1.68 -0.90", "C5 -1.21 -0.98 1.51", "C6 1.57 2.80 -0.80", "C7 -2.95 1.48 -0.78", "Hf8 1.53 0.87 -4.56", "C -2.04 -0.70 0.38", "C -2.13 0.71 0.22", "C -3.99 0.63 -1.52", "C -1.33 1.31 1.24", "C -0.77 0.27 2.04", "H -2.55 -1.44 -0.23", "H -3.46 2.28 -0.24", "H -2.32 1.97 -1.52", "H -4.70 0.16 -0.84", "H -3.50 -0.15 -2.11", "H -4.56 1.30 -2.18", "H -1.19 2.37 1.38", "H -0.14 0.41 2.91", "H -0.98 -1.96 1.91", "C 1.40 1.32 -1.00", "C 2.14 0.43 -0.17", "C 2.54 -1.66 1.17", "H -0.28 1.57 -2.30", "H 0.60 -0.03 -2.56", "H 0.65 3.33 -1.08", "H 2.38 3.16 -1.44", "H 1.82 3.05 0.23", "H 2.76 0.91 0.59", "H 2.72 -0.98 2.00", "H 3.49 -2.11 0.88", "H 1.89 -2.47 1.52", "H 1.19 -1.59 -1.97", "H 0.79 -2.68 -0.58", "O 2.52 -0.06 -6.05", "O 2.78 2.45 -4.87", "O 0.60 -1.10 -4.35", "H -1.11 -1.23 -2.23", "O -0.27 0.91 -5.70", "O 3.23 0.07 -3.54", "O 0.44 2.79 -4.12", "O -1.76 -1.32 -2.94", "H 5.30 2.37 -2.36", "O -5.02 2.63 -4.23", "H 3.73 0.80 -3.11", "O 4.50 2.41 -2.88", "O -2.39 3.76 -3.54", "Hf -4.58 0.58 -4.82", "O -2.56 1.15 -4.62", "O -3.48 -1.24 -4.91", "H -2.53 -2.84 -3.16", "H -1.88 4.52 -3.16", "O 6.05 -0.97 -4.07", "H -0.30 6.01 -2.40", "Hf -1.48 -0.71 -4.85", "Hf 1.01 -3.10 -4.85", "Hf -1.35 2.74 -5.15", "Hf 4.25 -0.94 -5.13"]}, "run_times": ["the ground state of a slab in VASP, in PBEsol and then r²SCAN and then HSE06, with its answer to a field (161 atoms): 3,382 s on 16 vCPUs (AMD EPYC).", "a core hole of a slab in VASP, in PBEsol and then r²SCAN and then HSE06, 8 runs (161 atoms): 2,418 to 4,449 s each on 16 vCPUs (AMD EPYC, Intel Xeon)."]}